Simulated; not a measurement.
{"series": "exchange with a surface group, as the crystal changes (reaction: Ga(CH₃)₃(g) + H* → Ga(CH₃)₂* + CH₄(g); face: (0001); cover of the other sites: H)", "what_changes": "the crystal", "about": "These values are gathered from the members' own records, and the series may have further members that aren't given here. A pair of members is compared in the methods that have both. The methods disagree on it if two put it in opposite orders, each by more than any stated margin, and it's otherwise too close to tell if one is within that margin. Signs are counted likewise. A percentage is null where the mean size is within the margin. Agreement between methods doesn't show that they're right.", "quantities": [{"quantity": "the saddle's energy from the gas, in eV", "methods_and_checks": ["Plane-wave PAW DFT on slabs in the DFT code, with no zero-point terms. A learned potential proposed the structures, r²SCAN+rVV10 converged them, and any other method is a single point on those. This sort of step hasn't been checked against measurements. Where 17 of our saddles' energies from the gas were set against experiments, mostly for small molecules on silicon and metals, r²SCAN+rVV10 was off by 0.38 eV on average (70% of their mean size), and too low in 16. On the same structures the error was 0.30 eV (55%) in rev-vdW-DF2, 0.28 eV (51%) in RPBE. RPBE has no dispersion term, so can put a state that dispersion binds, as it does a large adsorbed molecule, far too high. The methods' agreement is therefore also counted without it."], "members": [{"member": "AlN, at a surface Al atom, with one top atom in four uncovered", "note": "Its own record lists a doubt.", "r²SCAN+rVV10": 0.91, "HSE06-D3(BJ)": 0.93, "rev-vdW-DF2": 1.1, "RPBE": 2.12}, {"member": "GaN, at a surface Ga atom, with one top atom in four uncovered", "note": "Its own record lists a doubt.", "r²SCAN+rVV10": 0.96, "HSE06-D3(BJ)": 0.93, "rev-vdW-DF2": 0.98, "RPBE": 1.96}, {"member": "InN, at a surface In atom, with one top atom in four uncovered", "note": "Its own record lists a doubt.", "r²SCAN+rVV10": 0.13, "HSE06-D3(BJ)": 0.11, "rev-vdW-DF2": 0.27, "RPBE": 1.22}], "agreement": {"margin": 0.03, "all methods but RPBE": {"on_each_member's_sign": {"agree": 3, "disagree": 0}, "on_each_pair's_order": {"agree": 2, "disagree": 1}}, "all methods": {"on_each_member's_sign": {"agree": 3, "disagree": 0}, "on_each_pair's_order": {"agree": 2, "disagree": 1}}, "HSE06-D3(BJ) against r²SCAN+rVV10": {"on_each_member's_sign": {"agree": 3, "disagree": 0}, "on_each_pair's_order": {"agree": 2, "disagree": 0, "too_close_to_tell": 1}, "mean_difference": -0.01, "mean_absolute_difference_as_percent_of_the_mean_size": 3.5, "mean_absolute_difference_in_changes_between_members_as_percent_of_their_mean_size": 6.0}, "rev-vdW-DF2 against r²SCAN+rVV10": {"on_each_member's_sign": {"agree": 3, "disagree": 0}, "on_each_pair's_order": {"agree": 2, "disagree": 1}, "mean_difference": 0.117, "mean_absolute_difference_as_percent_of_the_mean_size": 17.5, "mean_absolute_difference_in_changes_between_members_as_percent_of_their_mean_size": 20.5}, "RPBE against r²SCAN+rVV10": {"on_each_member's_sign": {"agree": 3, "disagree": 0}, "on_each_pair's_order": {"agree": 2, "disagree": 1}, "mean_difference": 1.1, "mean_absolute_difference_as_percent_of_the_mean_size": 165.0, "mean_absolute_difference_in_changes_between_members_as_percent_of_their_mean_size": 25.3}}}]}